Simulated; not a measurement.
{"formula": "TbB4", "space_group": "P4/mbm", "property": "the elastic constants, and the bulk, shear and Young's moduli, in HSE06", "method": {"name": "small strains in HSE06, starting from the crystal as relaxed in HSE06", "program": "dft", "run_in": "HSE06", "as_run": ["The DFT code strained the relaxed crystal in HSE06. Its stresses are corrected for a coarse k-mesh by runs of r²SCAN. r²SCAN has next to no gap there, so that correction is rough."], "in_general": "The crystal is relaxed in HSE06, with D3 dispersion if its ground state is in HSE06+D3 or has layers, chains or molecules, and strained slightly along each independent direction, in its magnetic order. Each cell's atoms are relaxed on a coarse k-mesh, and r²SCAN's change of stress on a fine one corrects for that, except in magnetic, correlated or nearly gapless insulators. The moduli are Hill's means at 0 K. The DFT code relaxes the crystal and each strained cell's atoms, and gives the stresses. Our own scripts combine them and fit the constants.", "caveats": ["Those differ slightly, which adds to the error of any difference between the runs, and can by itself fail a check.", "Our PAW files hold the 4f electrons of Tb in the core, as those of a trivalent ion, so its 4f moments and levels are left out unless a method treats that shell by name."]}, "caution": "Some of these results are doubtful; see the notes after them.", "structure": {"cell": {"a": 7.092, "c": 4.018}, "sites": [["Tb", "4g", 0.1814, 0.6814, 0], ["B", "4e", 0, 0, 0.2041], ["B", "4h", 0.4131, 0.9131, 0.5], ["B", "8j", 0.0387, 0.1753, 0.5]], "relaxed_in": "HSE06", "starting_structure": "a measured one from the Crystallography Open Database"}, "values": {"bulk_modulus_in_HSE06_in_GPa": 188, "shear_modulus_in_HSE06_in_GPa": 155, "Young's_modulus_in_HSE06_in_GPa": 365}, "notes_on_the_results": {"notes": ["The DFT code strained the relaxed crystal in HSE06. Its stresses are corrected for a coarse k-mesh by runs of r²SCAN. r²SCAN has next to no gap there, so that correction is rough.", "Elastic constants in GPa (atoms relaxed under strains of about 2%, x along a and y in the plane of a and b): C₁₁ = 474, C₁₂ = 76.9, C₁₃ = 32.3, C₃₃ = 461, C₄₄ = 119, C₆₆ = 142.", "A polycrystal, by Hill's mean: bulk modulus 188 GPa, shear modulus 155 GPa, Young's modulus 365 GPa, Poisson's ratio 0.18.", "With 108 k-points on the coarse mesh in place of 54, the bulk and shear moduli are 188 and 155 GPa, and single strains' stiffnesses move by up to 1%.", "Held at the hybrid's lattice and not its own, and with its atoms relaxed, r²SCAN gives a bulk modulus of 191 GPa and a shear modulus of 156 GPa."], "on_the_method": {"caveats": ["With 108 k-points on the coarse mesh in place of 54, the bulk and shear moduli are 188 and 155 GPa, and single strains' stiffnesses move by up to 1%."]}}, "run_times": {"this_calculation": ["r²SCAN relaxation in a fixed cell for the elastic constants, 5 runs (20 atoms, 896 k-points): from 95 s (4 steps) to 3.5 min (5 steps) on 16 vCPUs (Intel Xeon), summing to 12 min.", "HSE06 relaxation in a fixed cell for the elastic constants, 4 runs (20 atoms, 54 k-points, 4 steps): 6.3 to 11 min each on 16 vCPUs (Intel Xeon), summing to 35 min.", "r²SCAN single point for the elastic constants, 8 runs (20 atoms): from 14 s (54 k-points) to 22 s (108 k-points) on 4 vCPUs (Intel Xeon), summing to 2.4 min.", "r²SCAN single point for the elastic constants, 4 runs (20 atoms, 896 k-points): 8 to 70 s each on 16 vCPUs, summing to 2.5 min.", "HSE06 single point for the elastic constants, 4 runs (20 atoms, 108 k-points): 3.1 to 6.9 min each on 16 vCPUs (Intel Xeon), summing to 20 min.", "Together these used 19 vCPU-hours."]}}